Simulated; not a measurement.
{"formula": "Co3IrAl4", "space_group": "P4/mmm", "property": "relaxed structure and formation energy", "method": {"name": "r²SCAN", "program": "dft", "known_error": "On magnetic metals in our tests, it missed measured formation enthalpies by 0.08 eV per atom and volumes by 2% on average. Its competing phases and elements may have used any of our builds. Put on one zero, their energies agreed within 0.13 meV per atom in nine of ten, but about one magnetic run in fifty ended in another state."}, "notes": ["A learned potential took the relaxation's first steps, and DFT finished it. No distortion of lower symmetry was looked for, except any that an order of spins or orbitals brings, so the crystal may be unstable against one.", "The values with spin–orbit coupling rest on a further run, with no atom moved and the spins started along c. All the others leave it out.", "The hull is built from a list of measured and predicted phases of these elements, in the same method. Most of those were relaxed by a learned potential and then loosely by DFT, which in a few left the potential's cell as it was.", "In our tests the cohesive energies of 22 transition metals missed by 0.4 eV per atom on average, and a compound carries its elements' errors in proportion.", "The states at the Fermi level are averaged over about 0.1 eV.", "A label such as Co1 counts that element's sites, in the structure's order.", "The formation energy is relative to ferromagnetic fcc Co (lower in r²SCAN than its usual form), fcc Ir and fcc Al.", "Our list of phases has no other structure of this formula, so none was compared.", "r²SCAN puts the magnetic metals Cr, Fe and Co too low in energy beside many of their compounds, so one that has been made can seem unstable, most of all where that element is among its competing phases. In our tests, the formation energies of CoSb, Co₂P, Zr₂Co, HfCo₂, FeGe, FeSi and Cr₃Si lay about 0.1 to 0.2 eV per atom above measured ones, but those of Pt's alloys with Cr or Fe (CrPt₃, FePt, FePt₃ and Fe₃Pt) lay about as far below.", "r²SCAN can give a metal moments that are too large, or that the real one lacks, and can choose the wrong order."], "caution": "Some of these results are doubtful; see the notes after them.", "values": {"formation_energy_eV_per_atom": -0.662, "energy_above_hull_meV_per_atom": 15, "cohesive_energy_eV_per_atom": 5.12, "band_gap_eV": 0.0, "states_at_fermi_level_per_eV_per_atom": 0.22, "unenhanced_sommerfeld_coefficient_mJ_per_K2_per_mol_of_atoms": 0.52, "density_g_per_cm3": 8.3, "volume_Å3_per_atom": 11.93, "magnetic_order": "ferrimagnetic", "kind_of_order_is_decided_in_this_method": false, "net_moment_μB_per_formula_unit": 0.3, "formation_energy_with_spin_orbit_eV_per_atom": -0.655, "band_gap_with_spin_orbit_eV": 0.0, "states_at_fermi_level_with_spin_orbit_per_eV_per_atom": 0.23, "dimensions_of_bonding": 3, "is_polar": false, "nearest_neighbours_Å": {"Co–Al": 2.46, "Ir–Al": 2.57}, "neighbours": {"Co1": "8 Al at 2.47 Å and 6 Co (2 at 2.77 and 4 at 2.90 Å)", "Co2": "8 Al (4 at 2.46 and 4 at 2.47 Å), 5 Co (1 at 2.77 and 4 at 2.90 Å) and 1 Ir at 2.92 Å", "Ir": "8 Al at 2.57 Å, 4 Ir at 2.90 Å and 2 Co at 2.92 Å", "Al1": "8 Co at 2.47 Å and 6 Al (1 at 2.75, 1 at 2.76 and 4 at 2.90 Å)", "Al2": "4 Co at 2.46 Å, 4 Ir at 2.57 Å and 5 Al (1 at 2.75 and 4 at 2.90 Å)"}, "lowest_mixture_of_other_formulas": [{"formula": "CoIrAl2", "space_group": "Fm-3m", "share_of_atoms": 0.5, "formation_energy_eV_per_atom": -0.816, "structure_is_from": "the Materials Project"}, {"formula": "CoAl", "space_group": "Pm-3m", "share_of_atoms": 0.5, "formation_energy_eV_per_atom": -0.537, "structure_is_from": "the Materials Project"}], "energy_above_that_mixture_meV_per_atom": 15}, "structure": {"cell": {"a": 2.896, "c": 11.378}, "sites": [["Co", "1a", 0, 0, 0], ["Co", "2g", 0, 0, 0.2433], ["Ir", "1b", 0, 0, 0.5], ["Al", "2h", 0.5, 0.5, 0.1215], ["Al", "2h", 0.5, 0.5, 0.3635]], "relaxed_in": "r²SCAN", "before_relaxation": {"source": "a calculated one from the Alexandria database", "space_group": "P4/mmm", "cell": {"a": 2.911, "c": 11.513}, "sites": [["Co", "1a", 0, 0, 0], ["Co", "2g", 0, 0, 0.2435], ["Ir", "1b", 0, 0, 0.5], ["Al", "2h", 0.5, 0.5, 0.1214], ["Al", "2h", 0.5, 0.5, 0.3631]]}}, "notes_on_the_results": {"notes": ["Another order lies about as low in the rougher runs, and the net moment is small, so the kind of order isn't decided.", "Its electrons could fill whole bands, but these overlap the next by at least 1.53 eV."]}, "run_times": {"relaxation_and_ground_state": ["The learned potential PET-OMat, first guess at the structure, which DFT may not use (8 atoms): 8 s on 4 vCPUs (AMD EPYC).", "r²SCAN single point, 3 runs (spin-polarised): from 20 s (16 atoms, 216 k-points, light settings) to 74 s (8 atoms, 98 k-points) on 4 vCPUs (AMD EPYC), summing to 2.5 min.", "r²SCAN relaxation, 5 runs (spin-polarised): from 11 s (8 atoms, 392 k-points, 5 steps) to 19 s (16 atoms, 432 k-points, 5 steps) on 16 vCPUs (AMD EPYC), summing to 69 s.", "r²SCAN single point, 11 runs: from 4 s (8 atoms, 324 k-points, light settings) to 56 s (16 atoms, 162 k-points, spin-polarised, light settings) on 4 vCPUs (AMD EPYC), summing to 3.5 min.", "r²SCAN single point, 6 runs (16 atoms, spin-polarised): from 6 s to 14 s (both of those: 200 k-points, light settings) on 16 vCPUs (AMD EPYC), summing to 62 s.", "r²SCAN single point with band energies (8 atoms, 864 k-points, bands at 207 k-points, spin-polarised): 12 s on 16 vCPUs (AMD EPYC).", "r²SCAN single point with density of states (8 atoms, 200 k-points, 1,600-point k-mesh for the density of states, spin-polarised): 9 s on 16 vCPUs (AMD EPYC).", "r²SCAN+SOC single point with density of states (8 atoms, 200 k-points, 1,600-point k-mesh for the density of states): 19 s on 16 vCPUs (AMD EPYC).", "Together these used 70 vCPU-minutes."]}}